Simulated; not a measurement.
{"formula": "V4MoSn", "space_group": "P4/mmm", "property": "magnetic ground state among collinear orders", "method": {"name": "r²SCAN", "program": "dft", "known_error": "On metals of V to Ni other than oxides and halides in our tests, it told rightly whether a magnet has a net moment or is an antiferromagnet in 82 of 96, made strong magnets' net moments 14% too large on average, and gave moments to 13 of 22 that have no magnetic order. Its competing phases and elements may have used any of our builds. Put on one zero, their energies agreed within 0.13 meV per atom in nine of ten, but about one magnetic run in fifty ended in another state."}, "notes": ["The moments are spins alone, and a site's is that within a sphere whose radius is about 0.4 of its atom's shortest bond.", "A label such as V1 counts that element's sites, in the structure's order.", "The values with spin–orbit coupling rest on a further run, with no atom moved and the spins started along c. All the others leave it out.", "Plain r²SCAN's moments in the antiferromagnetic metals that we tested were about right where the measured ones are large, but 1 to 2 μB too high where those are about 2 μB or less. Plain r²SCAN also gives moments, small or large, to many metals that have no magnetic order.", "r²SCAN's large moments on V made several metals' volumes over 5% too large in our tests."], "caution": "Some of these results are doubtful; see the notes after them.", "structure": {"cell": {"a": 3.152, "c": 9.176}, "sites": [["V", "2g", 0, 0, 0.3106], ["V", "2h", 0.5, 0.5, 0.1635], ["Mo", "1a", 0, 0, 0], ["Sn", "1d", 0.5, 0.5, 0.5]], "relaxed_in": "r²SCAN", "starting_structure": "a calculated one from the Open Quantum Materials Database"}, "values": {"magnetic_order": "antiferromagnetic", "kind_of_order_is_decided_in_this_method": true, "net_moment_μB_per_formula_unit": 0.0, "site_moments_μB": {"V1": [1.67, -1.67]}, "with_spin_orbit": {"sizes_of_spin_moments_μB": {"V": {"from": 0.0, "to": 1.67}}}, "without_it_on_the_same_k_points": {"sizes_of_spin_moments_μB": {"V": {"from": 0.0, "to": 1.68}}}, "list_of_orders": [{"order": "the ground state's order (spins opposed in all of the V1–V1 pairs at 3.15 Å, all at 3.48 Å and all at 5.70 Å)", "energy_meV_per_magnetic_atom": -88}, {"order": "spins opposed in all of the V1–V2 pairs at 2.61 Å, all of the V2–V2 pairs at 3.00 Å, none of the V1–V1 pairs at 3.15 Å, all at 3.48 Å and all at 5.70 Å (0.6 to 1.5 μB on V)", "energy_meV_per_magnetic_atom": -88}, {"order": "spins opposed in all of the V1–V1 pairs at 3.15 Å, none at 3.48 Å and all at 5.70 Å (1.3 μB on only half of the V)", "energy_meV_per_magnetic_atom": -29}, {"order": "spins opposed in all of the V1–V2 pairs at 2.61 Å, none of the V2–V2 pairs at 3.00 Å, none of the V1–V1 pairs at 3.15 Å, none at 3.48 Å and none at 5.70 Å", "energy_meV_per_magnetic_atom": 0}]}, "ground_state": {"method": "r²SCAN", "program": "dft", "energy_above_hull_meV_per_atom": 90}, "notes_on_the_results": {"notes": ["By their coarse meshes of k-points, the list's energies can be several meV off.", "Spins are opposed in all of the V1–V1 pairs at 3.15 Å and in all at 3.48 Å. The spins form alternating (112) layers, 2.0 Å apart.", "This is the lowest state found from 33 collinear starts. The list's distances and energies, per magnetic atom, are from rougher runs with fewer k-points, on one structure close to the final one. With the two compared states relaxed and with the full k-points, this state lies 71 meV per magnetic atom below the state that parallel spins led to. Some spins of a parallel start turned over by themselves, so there is no relaxed parallel state to compare with. The list leaves out further states, from −18.3 up. The atoms that count as magnetic here are half of the V."]}}